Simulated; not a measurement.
{"formula": "V5MoCr4", "space_group": "P4/mmm", "property": "Bader charges", "method": {"name": "r²SCAN, with Bader's analysis of the density", "program": "our DFT code", "known_error": "In our tests on over 100 crystals, our DFT code's and VASP's mean charges of an element differed by 0.01 e in the median, and by about 0.3 e at most, in perchlorates, where our DFT code's match a calculation with all the electrons."}, "notes": ["Sites are numbered by element in the order of the structure's list, and are given only where an element's atoms differ by 0.05 e or more.", "A Bader charge is not an oxidation state: in a salt it's usually smaller, and in an alloy it also counts how the atoms share the space.", "Our own script averages the atoms' charges, and gives any maximum of the density on a bond between two like atoms of a non-metal or metalloid to those atoms.", "Electrons between the atoms, as in an electride, count as an atom's unless the density has a maximum there.", "The remaining notes are on the crystal's structure and ground state.", "r²SCAN puts the magnetic metals Cr, Fe and Co too low in energy beside many of their compounds, so one that has been made can seem unstable, most of all where that element is among its competing phases.", "r²SCAN can give a metal moments that are too large, or that the real one lacks, and can choose the wrong order."], "structure": {"cell": {"a": 2.97, "c": 14.837}, "sites": [["V", "1a", 0, 0, 0], ["V", "2g", 0, 0, 0.196], ["V", "2g", 0, 0, 0.3944], ["Mo", "1d", 0.5, 0.5, 0.5], ["Cr", "2h", 0.5, 0.5, 0.0987], ["Cr", "2h", 0.5, 0.5, 0.296]], "relaxed_in": "r²SCAN", "starting_structure": "a calculated one from the Alexandria database"}, "values": {"mean_charges_e": {"V": 0.48, "Mo": -0.72, "Cr": -0.43}, "charges_of_unlike_sites_e": {"V1": 0.45, "V2": 0.45, "V3": 0.53}, "mean_basin_volumes_Å3": {"V": 11.4, "Mo": 17.5, "Cr": 14.1}}, "ground_state": {"method": "r²SCAN", "program": "our DFT code", "energy_above_hull_meV_per_atom": 43, "magnetic_order": "antiferromagnetic"}, "run_times": {"this_property": ["Our DFT code, r²SCAN single point with Bader charges (20 atoms, 338 k-points, spin-polarised): 1.8 min on 16 vCPUs (AMD EPYC)."]}}